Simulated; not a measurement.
{"formula": "NiCuBi2", "space_group": "P-3m1", "property": "electric field gradients and quadrupole couplings", "method": {"name": "r²SCAN", "program": "our DFT code", "known_error": "In our tests on 74 crystals, 83 quadrupole couplings of various elements lay typically 10% from the measured ones, and within 25% four times in five, though small ones can be far off."}, "notes": ["The gradients are for atoms at rest. Vzz is the tensor's principal value of largest size. A coupling is the size of eQVzz/h, for the isotope's tabulated quadrupole moment Q (Stone, IAEA, INDC(NDS)-0833, 2021, and for Bi arXiv:2503.19488). The gradients are calculated with harder PAW data than usual, which can change the gradients at elements other than Bi by about a tenth.", "Spin–orbit coupling is left out, which can move the gradients at and beside Bi. In our tests it moved some heavy elements' by next to nothing, and Bi's in Bi₂Se₃ by over half.", "The gradient at Ni is less sure than the known error says. In our repeats of gradients over 0.3 × 10²¹ V/m² that passed our other checks, our DFT code's and VASP's sizes differed by over a quarter at 17 of 48 sites of Ni and 12 of 44 of Ir, against 4% of all others."], "caution": "Some of these results are doubtful; see the notes after them.", "structure": {"cell": {"a": 4.241, "c": 5.211}, "sites": [["Ni", "1a", 0, 0, 0], ["Cu", "1b", 0, 0, 0.5], ["Bi", "2d", "1/3", "2/3", 0.23]], "relaxed_in": "r²SCAN", "starting_structure": "a calculated one from the Alexandria database"}, "values": {"sites": {"Ni": {"Vzz_1e21_V_per_m2": -2.08, "asymmetry": 0.0, "isotope": "61Ni", "quadrupole_coupling_size_MHz": 8.16, "highest_NQR_line_MHz": 4.08}, "Cu": {"Vzz_1e21_V_per_m2": -4.12, "asymmetry": 0.0, "isotope": "63Cu", "quadrupole_coupling_size_MHz": 21.9, "highest_NQR_line_MHz": 11.0}, "Bi": {"Vzz_1e21_V_per_m2": 13.2, "asymmetry": 0.0, "Vzz_axis": "along c", "isotope": "209Bi", "quadrupole_coupling_size_MHz": 135, "highest_NQR_line_MHz": 22.4}}}, "ground_state": {"method": "r²SCAN", "program": "our DFT code", "energy_above_hull_meV_per_atom": 59, "magnetic_order": "none"}, "notes_on_the_results": {"notes": ["By Löwdin's projections, Bi's p orbital along the axis of Vzz holds 1.09 electrons, and the two across it 1.17 each on average. These counts move charge from anions to cations, so they compare only between sites with like neighbours, and to about 0.03 electron. In our tests an imbalance of under 0.2 electron followed the gradient poorly.", "At Ni and Cu, a coarser mesh of k-points may change the gradient by up to a quarter, or by 0.04 × 10²¹ V/m² where it is small."]}, "run_times": {"this_property": ["Our DFT code, r²SCAN single point with electric field gradients, 2 runs (4 atoms, 800 eV cutoff): 31 s (13,122 k-points) and 49 s (5,808 k-points) on 16 vCPUs.", "Our DFT code, r²SCAN single point (4 atoms, 3,159 k-points): 55 s on 4 vCPUs (Intel Xeon).", "Together these used 25 vCPU-minutes."]}}